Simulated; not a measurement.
{"formula": "Mg2Pb", "space_group": "Fm-3m", "property": "the elastic constants, and the bulk, shear and Young's moduli", "method": {"name": "small strains, starting from the crystal as relaxed in r²SCAN+D3", "program": "our DFT code", "run_in": "r²SCAN+D3", "as_run": ["Our DFT code strained the relaxed crystal, in r²SCAN+D3."], "in_general": "The cell is strained slightly along each independent direction, its atoms are relaxed, and the elastic constants are read from the stresses, in the ground state's own method and magnetic order. The moduli are Hill's means for a dense polycrystal at 0 K. They say how a perfect crystal gives at first, and nothing of when it yields or breaks. Our DFT code, VASP or ABINIT gives the forces and stresses, and our own scripts fit the constants to them. Outside our DFT code they also relax the atoms, and they correct VASP's stress for its cutoff."}, "notes": ["Our DFT code strained the relaxed crystal, in r²SCAN+D3."], "values": {"bulk_modulus_in_GPa": 44, "shear_modulus_in_GPa": 34, "Young's_modulus_in_GPa": 82}, "structure": {"cell": {"a": 6.781}, "sites": [["Mg", "8c", 0.25, 0.25, 0.25], ["Pb", "4a", 0, 0, 0]], "relaxed_in": "r²SCAN+D3", "starting_structure": "a measured one from the Crystallography Open Database"}, "notes_on_the_results": {"notes": ["Elastic constants in GPa (atoms relaxed under strains of about 1%): C₁₁ = 83.3, C₁₂ = 24.8, C₄₄ = 38.4.", "A polycrystal, by Hill's mean: bulk modulus 44.3 GPa, shear modulus 34.4 GPa, Young's modulus 82.1 GPa, Poisson's ratio 0.19."]}, "run_times": {"this_calculation": ["Our DFT code, r²SCAN+D3 relaxation in a fixed cell for the elastic constants, 2 runs (3 atoms, 16×16×16 k-mesh, 3 steps): 20 s each on 16 vCPUs (Intel Xeon)."]}}